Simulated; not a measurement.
{"formula": "Lu6Cu23", "space_group": "Fm-3m", "property": "electric field gradients and quadrupole couplings", "method": {"name": "r²SCAN", "program": "dft", "known_error": "In our tests on 74 crystals, 83 quadrupole couplings of various elements lay typically 10% from the measured ones, and within 25% four times in five, though small ones can be far off."}, "notes": ["The gradients are for atoms at rest. Vzz is the tensor's principal value of largest size. A coupling is the size of eQVzz/h, for the isotope's tabulated quadrupole moment Q (Stone, IAEA, INDC(NDS)-0833, 2021). A site's number counts its element's sites in the structure's order.", "Spin–orbit coupling is left out, which can move the gradients at and beside Lu. In our tests it moved some heavy elements' by next to nothing, and Bi's in Bi₂Se₃ by over half."], "caution": "Some of these results are doubtful; see the notes after them.", "structure": {"cell": {"a": 11.894}, "sites": [["Lu", "24e", 0.2875, 0, 0], ["Cu", "4a", 0, 0, 0], ["Cu", "24d", 0, 0.25, 0.25], ["Cu", "32f", 0.1219, 0.1219, 0.1219], ["Cu", "32f", 0.327, 0.327, 0.327]], "relaxed_in": "r²SCAN", "starting_structure": "a calculated one from the Materials Project"}, "values": {"sites": {"Lu": {"Vzz_1e21_V_per_m2": 7.5, "asymmetry": 0.0, "isotope": "175Lu", "quadrupole_coupling_size_MHz": 633, "highest_NQR_line_MHz": 136}, "Cu1": {"Vzz_1e21_V_per_m2": 0.0}, "Cu2": {"Vzz_1e21_V_per_m2": 2.35, "asymmetry": 0.99, "isotope": "63Cu", "quadrupole_coupling_size_MHz": 12.5, "highest_NQR_line_MHz": 7.19}, "Cu3": {"Vzz_1e21_V_per_m2": -2.25, "asymmetry": 0.0, "Vzz_axis": "along ⟨111⟩ (towards a neighbouring Cu)", "isotope": "63Cu", "quadrupole_coupling_size_MHz": 11.9, "highest_NQR_line_MHz": 5.97}, "Cu4": {"Vzz_1e21_V_per_m2": 2.78, "asymmetry": 0.0, "Vzz_axis": "along ⟨111⟩", "isotope": "63Cu", "quadrupole_coupling_size_MHz": 14.8, "highest_NQR_line_MHz": 7.38}}}, "ground_state": {"method": "r²SCAN", "program": "dft", "energy_above_hull_meV_per_atom": 24, "magnetic_order": "none"}, "notes_on_the_results": {"notes": ["At Cu4, a coarser mesh of k-points changes the gradient by 6%.", "By Löwdin's projections, Cu2's d orbitals hold 9.75 electrons, and dxy + dx²−y² − (dxz + dyz)/2 − dz² is +0.02, with z along the axis of Vzz; Cu3's d orbitals hold 9.75 electrons, and dxy + dx²−y² − (dxz + dyz)/2 − dz² is −0.01, with z along the axis of Vzz; Cu4's d orbitals hold 9.75 electrons, and dxy + dx²−y² − (dxz + dyz)/2 − dz² is 0.00, with z along the axis of Vzz. These counts move charge from anions to cations, so they compare only between sites with like neighbours, and to about 0.03 electron. A positive imbalance makes Vzz more positive, but uneven p orbitals, which aren't counted, often outweigh it.", "At Lu, a coarser mesh of k-points may change the gradient by up to a quarter, or by 0.04 × 10²¹ V/m² where it is small.", "Where the asymmetry is near 1, Vzz's sign and axis say little."]}, "run_times": {"this_property": ["r²SCAN single point with electric field gradients (29 atoms, 6×6×6 k-mesh): 35 s on 16 vCPUs (Intel Xeon).", "r²SCAN single point with electric field gradients (29 atoms, 5×5×5 k-mesh): 1.7 min on 4 vCPUs (Intel Xeon).", "r²SCAN single point (29 atoms, 6×6×6 k-mesh): 56 s on 16 vCPUs (Intel Xeon).", "Together these used 31 vCPU-minutes."]}}